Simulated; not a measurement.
{"formula": "Th6CoTl2", "space_group": "P-62m", "property": "plasma frequency and Fermi velocity", "method": {"name": "r²SCAN", "program": "The DFT code and BoltzTraP2 26.3.1", "known_error": "In our tests on 28 metals, its plasma frequencies missed the measured ones by 13% in the median and were mostly too high, most of all in the magnets Fe and FeSn, at 1.7 and 2.6 times the measured."}, "notes": ["BoltzTraP2 interpolated the bands from 486 irreducible k-points. The sums over the Fermi surface are at 300 K, without spin–orbit coupling. The plasma frequency is Drude's, unscreened. All electrons are taken to have one mean free path λ, which isn't calculated. Correlations that make electrons heavier are left out."], "structure": {"cell": {"a": 8.932, "c": 3.732}, "sites": [["Th", "3f", 0.4004, 0, 0], ["Th", "3g", 0.7639, 0, 0.5], ["Co", "1a", 0, 0, 0], ["Tl", "2d", "1/3", "2/3", 0.5]], "relaxed_in": "r²SCAN", "starting_structure": "a calculated one from the Alexandria database"}, "values": {"plasma_frequency_eV": 3.68, "rms_fermi_velocity_1e5_m_per_s": 3.71, "resistivity_times_mean_free_path_1e-16_ohm_m2": 14.4, "lowest_plasma_frequency_eV": 2.79, "highest_plasma_frequency_eV": 5.02, "resistivity_times_mean_free_path_along_best_axis_1e-16_ohm_m2": 7.79, "resistivity_times_mean_free_path_along_worst_axis_1e-16_ohm_m2": 25.1}, "ground_state": {"method": "r²SCAN", "program": "dft", "energy_above_hull_meV_per_atom": 0, "magnetic_order": "none"}, "notes_on_the_results": {"notes": ["The plasma frequency is 2.79 eV in the ab plane and 5.02 along c, with a root mean square of 3.68. On their own k-mesh, these sums have 1.08 states per eV and atom at the Fermi level.", "The resistivity times λ is 25.1 × 10⁻¹⁶ Ω m² in the ab plane and 7.79 along c, with a harmonic mean of 14.4."]}, "run_times": {"this_property": ["r²SCAN single point with band energies (9 atoms, 275 k-points, bands at 42 k-points): 55 s on 4 vCPUs (Intel Xeon).", "r²SCAN single point with band energies, 6 runs (9 atoms, 275 k-points): from 17 s (bands at 100 k-points) to 62 s (bands at 486 k-points) on 16 vCPUs (Intel Xeon), summing to 3.8 min.", "BoltzTraP2, band interpolation and Boltzmann transport, 4 runs (9 atoms, 9 bands): from 3 s (208 irreducible k-points) to 8 s (486 irreducible k-points) on 4 vCPUs (AMD EPYC), summing to 20 s.", "Together these used 66 vCPU-minutes."]}}